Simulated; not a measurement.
{"series": "Loss of NH2 from Si(NH2)ₙ(NMe2)₄₋ₙ as a radical, in the gas", "what_changes": "the number of NH2 ligands, n", "about": "These values are gathered from the members' own records, and the series may have further members that aren't given here. A pair of members is compared in the methods that have both. The methods disagree on it if two put it in opposite orders, each by more than any stated margin, and it's otherwise too close to tell if one is within that margin. Signs are counted likewise. A percentage is null where the mean size is within the margin. Agreement between methods doesn't show that they're right.", "quantities": [{"quantity": "the reaction's enthalpy at 298 K, in kJ/mol", "methods_and_checks": ["Single points, in Gaussian bases, on PBE0-D3(BJ) structures, with shared vibrational and spin–orbit terms. CCSD(T) is in a triple-zeta basis, with MP2's correction to quadruple zeta. A member may never have been made. The check that follows covers only the members that are marked as within it. On 36 measured main-group bond enthalpies (nearly all to H, halogens or alkyls, and none of them to Ga or In), ωB97M-V is off by a mean of 10 kJ/mol (3.1%), and passes the marks that were set beforehand."], "members": [{"member": "Si(NH2)(NMe2)3", "ωB97M-V": 473.5, "PBE0-D3(BJ)": 444.7, "r²SCAN-D4": 431.3, "ωB97M(2)": 469.7, "CCSD(T)": 462.6}, {"member": "Si(NH2)2(NMe2)2", "ωB97M-V": 475.7, "PBE0-D3(BJ)": 446.9, "r²SCAN-D4": 435.3, "ωB97M(2)": 473.6, "CCSD(T)": 466.8}, {"member": "Si(NH2)3(NMe2)", "ωB97M-V": 478.1, "PBE0-D3(BJ)": 450.2, "r²SCAN-D4": 439.3, "ωB97M(2)": 477.3, "CCSD(T)": 470.8}, {"member": "Si(NH2)4", "ωB97M-V": 482.8, "PBE0-D3(BJ)": 455.4, "r²SCAN-D4": 445.2, "ωB97M(2)": 482.9, "CCSD(T)": 476.3}], "agreement": {"margin": 4.0, "all methods": {"on_each_member's_sign": {"agree": 4, "disagree": 0}, "on_each_pair's_order": {"agree": 4, "disagree": 0, "too_close_to_tell": 2}}, "PBE0-D3(BJ) against ωB97M-V": {"on_each_member's_sign": {"agree": 4, "disagree": 0}, "on_each_pair's_order": {"agree": 4, "disagree": 0, "too_close_to_tell": 2}, "mean_difference": -28.2, "mean_absolute_difference_as_percent_of_the_mean_size": 5.9, "mean_absolute_difference_in_changes_between_members_as_percent_of_their_mean_size": 16.8}, "r²SCAN-D4 against ωB97M-V": {"on_each_member's_sign": {"agree": 4, "disagree": 0}, "on_each_pair's_order": {"agree": 4, "disagree": 0, "too_close_to_tell": 2}, "mean_difference": -39.8, "mean_absolute_difference_as_percent_of_the_mean_size": 8.3, "mean_absolute_difference_in_changes_between_members_as_percent_of_their_mean_size": 50.8}, "ωB97M(2) against ωB97M-V": {"on_each_member's_sign": {"agree": 4, "disagree": 0}, "on_each_pair's_order": {"agree": 4, "disagree": 0, "too_close_to_tell": 2}, "mean_difference": -1.65, "mean_absolute_difference_as_percent_of_the_mean_size": 0.4, "mean_absolute_difference_in_changes_between_members_as_percent_of_their_mean_size": 42.9}, "CCSD(T) against ωB97M-V": {"on_each_member's_sign": {"agree": 4, "disagree": 0}, "on_each_pair's_order": {"agree": 4, "disagree": 0, "too_close_to_tell": 2}, "mean_difference": -8.4, "mean_absolute_difference_as_percent_of_the_mean_size": 1.8, "mean_absolute_difference_in_changes_between_members_as_percent_of_their_mean_size": 48.8}}}, {"quantity": "the length of the bond that breaks, in Å", "methods_and_checks": ["Relaxed in PBE0-D3(BJ), in the DFT code. On 33 measured gas-phase bond lengths, PBE0-D3(BJ) is off by a mean of 0.009 Å (0.5%), and passes the marks that were set beforehand."], "members": [{"member": "Si(NH2)(NMe2)3", "PBE0-D3(BJ)": 1.719}, {"member": "Si(NH2)2(NMe2)2", "PBE0-D3(BJ)": 1.723}, {"member": "Si(NH2)3(NMe2)", "PBE0-D3(BJ)": 1.721}, {"member": "Si(NH2)4", "PBE0-D3(BJ)": 1.718}]}]}